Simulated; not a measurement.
{"formula": "Sc2RuPt", "space_group": "P4/mmm", "property": "Mössbauer parameters", "of": {"nucleus": "99Ru"}, "method": {"name": "r²SCAN", "program": "dft", "known_error": "In our tests its isomer shifts missed 11 measured ones by 0.06 mm/s on average, of a range of 1.9."}, "notes": ["The parameters are for atoms at rest. Velocities are for the γ ray of 89.4 keV. The coupling is eQVzz, for the excited level's tabulated quadrupole moment Q of +231 mb (Stone, IAEA, INDC(NDS)-0833, 2021).", "The isomer shift is against Ru metal, from the density at the nucleus by a straight line that is fitted to the measured shifts of 11 sites. Four of those are complex ions, which we calculated in salts of our own choice. We haven't compared this nucleus's calculated couplings with measured ones.", "Spin–orbit coupling is left out, which can move the gradients at and beside Pt. In our tests it moved some heavy elements' by next to nothing, and Bi's in Bi₂Se₃ by over half."], "caution": "The crystal's structure or ground state is in some doubt; see the notes after the results.", "structure": {"cell": {"a": 4.512, "c": 3.308}, "sites": [["Sc", "2e", 0, 0.5, 0.5], ["Ru", "1a", 0, 0, 0], ["Pt", "1c", 0.5, 0.5, 0]], "relaxed_in": "r²SCAN", "starting_structure": "a calculated one from the Open Quantum Materials Database"}, "values": {"sites": {"Ru": {"isomer_shift_mm_per_s": -0.22, "quadrupole_coupling_mm_per_s": -0.29, "Vzz_1e21_V_per_m2": -3.8, "asymmetry": 0, "Vzz_axis": "along c"}}}, "ground_state": {"method": "r²SCAN", "program": "dft", "energy_above_hull_meV_per_atom": 11, "magnetic_order": "none"}, "notes_on_the_results": {"notes": ["By Löwdin's projections, Ru's d orbitals hold 7.60 electrons, and dxy + dx²−y² − (dxz + dyz)/2 − dz² is −0.03, with z along the axis of Vzz. These counts move charge from anions to cations, so they compare only between sites with like neighbours, and to about 0.03 electron. A positive imbalance makes Vzz more positive, but uneven p orbitals, which aren't counted, often outweigh it.", "The remaining notes are on the crystal's structure and ground state.", "The crystal lies 11 meV per atom above another structure of this formula, one from Alexandria in space group P4/mmm too but with its atoms arranged differently."]}, "run_times": {"this_property": ["r²SCAN single point with electric field gradients (4 atoms, 14,994 k-points): 19 s on 16 vCPUs (Intel Xeon).", "r²SCAN single point with electric field gradients (4 atoms, 5,508 k-points): 13 s on 4 vCPUs (AMD EPYC).", "r²SCAN single point (4 atoms, 3,146 k-points): 9 s on 4 vCPUs (AMD EPYC).", "Together these used 6.5 vCPU-minutes."]}}